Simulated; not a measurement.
{"film": "amorphous In–Ga–Zn oxide (In:Ga:Zn = 1:4:1)", "defect": "one or two trapped holes", "series": "Trapped holes in amorphous In–Ga–Zn oxide (In:Ga:Zn = 1:4:1), from site to site", "method": "Plane-wave PAW DFT in our DFT code, at the one k-point (¼, ¼, ¼) and at the film's own fixed lattice. r²SCAN found the structures, with the middle of a smooth cutoff at 330 eV in the searches and then at 540 eV. HSE06, DD-PBE0 and HISS are single points at those structures, at 510 eV. DD-PBE0 has 1/ε∞ = 0.294 of exact exchange, by the film's calculated ε∞, and HISS is a double range-separated hybrid. An even number of electrons was relaxed without spin, and then tested for a lower magnetic state in r²SCAN, but not in the hybrids. \"HSE06, relaxed\" is no single point, but has each structure converged again in HSE06. At each charge DFT relaxed starting structures about the site. Where a first round of those gave a form of the wanted sort, with an even number of electrons, a learned potential proposed more. The lowest form of that sort was taken, which needn't be the lowest in the cell. Where hops were searched, it then settled, step by step, into any lower minimum that it reaches with its charge kept, either over less than 0.2 eV or, if that minimum is no hop away, by a way no higher than its lowest hop. The film wasn't annealed about it. No atom comes or goes, and charge 0 is the perfect film. At +2 two O are bonded, as a peroxide. The first starts lay within about 3.5 Å of the chosen O, and were followed wherever they relaxed to. At +1 one hole is trapped, within 4.2 Å of the chosen O, and may lie on other atoms. A single hole counts as trapped if two atoms have at least 0.45 of its spin in r²SCAN, by Hirshfeld's moments. r²SCAN tends to spread a hole, and to distort the film too little about it. It may find none where a hybrid would, and the hybrids' single points may bind one too weakly. That, or a missed form, would make the correlation energy U too low. So a hole was also relaxed in HSE06 directly, with the metals pushed back from one O near the defect, and the spin set there. It began from r²SCAN's lowest minimum, or from the form with no hole, and r²SCAN's starts may include its result. In \"HSE06, relaxed\", levels and comparisons between sites take the lower of the two forms, unless that hole went over 4.2 Å away. Where it's over 0.1 eV the lower, those comparisons leave out the other methods' values that involve this charge, as a film's means always do. They leave out those values in every method where HSE06's hole didn't stay at the defect, and r²SCAN's lies over 0.2 eV above one that spread or went elsewhere. A formation energy has the Fermi level at the same method's conduction edge and has Kumagai and Oba's correction for a charge's images. A level (q/q′) is the Fermi level at which those charges' lowest forms tie. Unless they say otherwise, levels are counted from the same method's conduction edge in the perfect cell, with its atoms at rest, so a positive one is in the band. The valence edge is that cell's highest filled level, and a level under it means that the holes would rather be in the band. Two charges' forms may lie at different places, and what is calculated from both then includes the energy of that move. The edges are from a 2×2×2 mesh through Γ. Electrons that spread over more than a quarter of the atoms are the band's, and give no value. Atoms' charges and spins, lengths and harmonic wavenumbers are r²SCAN's, the last with all but the defect's own atoms held. A free energy adds the ideal gases, those atoms' modes and an O₂'s spin states, less the chosen O's three modes for each O of the film that those atoms include or replace, and no other change in the film's vibrations or edges. To see whether the glass itself had relaxed, each of r²SCAN's forms was undone and relaxed, which can miss a gain. A form one hop away wasn't, and may include one. It's the end of a hop that was recorded, and others may end lower. In, Ga and Zn count as bonded to O, F or N within 2.65, 2.35 and 2.5 Å, and to Cl within 0.35 more. Two anions are bonded within 2.1 Å, or 2.3 with Cl. A metal's count of O leaves out an added O₂. Its bond to O is broken or made if it passes that length by 0.15 Å on both sides. Coordinates are in Å from the middle of the defect's anions, or from the O that has most of a lone hole, as are a form's distances to the chosen site and to other forms. The film's change leaves out any atom that is added or taken out, with its bonds.", "film's_making": "The film is modelled by 8 cubic, periodic and stoichiometric cells of 174 atoms, with no surface and no hydrogen of their own. A learned potential cooled each from a melt, at 10 K/ps from 1,900 to 700 K, at no pressure. r²SCAN relaxed the cells to zero pressure, though a cube keeps a shear stress of about 1 GPa, and aged them: it put a vacancy (neutral, and +2) or a proton at each O, or a hydride beside each metal atom, relaxed, undid that and relaxed again, and kept any form that was over 0.04 eV lower with no O–O or metal–metal bond. A wider search can still find lower ones. A sputtered or ALD film isn't made so, and its structure may differ.", "known_errors": "At 30 sites of ten such defects in three compositions, r²SCAN's search was repeated with up to twice the starts and other random shakes. Of their 55 forms, 51 kept their energy within 0.05 eV. The other four differed by 0.3 to 0.5 eV (20 to 35% of r²SCAN's mean gap), two each way, so a search can miss a lower form. In cells four times as large, relaxed again in r²SCAN at the lower cutoff and with no new search, 55 formation energies moved by 0.13 eV, and 39 levels by 0.12 (root mean squares; both about 9% of that gap). Those of charged added O, of two holes and of two trapped electrons moved by up to 0.5. One lone hole spread further there. At the same structures, 16 r²SCAN levels differed in VASP by 0.04 eV, and 47 formation energies by 0.08 (root mean squares; 3 and 6% of that gap). From each method's conduction edge, 27 two-electron levels of added O, and of N, F or Cl in an O's place, lay on average 0.60 eV higher in r²SCAN than in the RPA with G₀W₀'s edge, and 0.42 higher in HSE06 (20 and 14% of G₀W₀'s gap). DD-PBE0's and HISS's differed from the RPA's by 2 and 4% of it (root mean squares).", "lab_check": "No energy or level of this defect in an amorphous film was compared with a measurement, so those and their trends with composition are unchecked. We found no sound measured energy of a peroxide of In, Ga or Zn. In crystals, the enthalpies of making Li₂O₂, SrO₂ and BaO₂ from their metals' oxides and O₂ were compared with measured ones, at 298 K and with r²SCAN's harmonic modes. HSE06's were too high by 0.29 eV for each added O (a root mean square; 49% of their size), which misses our bar of 0.2 eV, DD-PBE0's by 49%, HISS's by 41% and r²SCAN's by 27%. HSE06's changes between metals were off by 17% of the measured changes, within our bar of 50%. In crystalline β-Ga₂O₃ a spin resonance is put down to a hole that traps itself on one O, though that is disputed. r²SCAN's search found none there, which is a miss. HSE06's direct relaxation was added after that, and so doesn't count, but traps one, with its level 0.14 eV (3% of the gap) over the valence edge. HSE06's gap of amorphous InGaZnO₄ is 21% under measured ones, and DD-PBE0's and HISS's are 8 to 9% over.", "cell": {"atoms": "In12 Ga48 Zn12 O102", "side_Å": 12.89, "film's_density_g/cm³": 5.53}, "site": "cell 7, site 158, an O that was chosen for having the largest share of its cell's highest filled level in r²SCAN", "that_O_in_the_perfect_film": {"its_metals_(and_how_many_O_each_has)": "Ga at 1.80 Å (4 O), In at 2.07 Å (6 O), Zn at 2.09 Å (5 O)", "Bader_charge_e": -1.3, "electron's_potential_energy_over_the_mean_at_O_eV": 0.81, "atoms_within_3.5_Å_of_it_xyz": "O 0.00 0.00 0.00; Ga -0.46 0.29 1.72; In 1.45 -1.03 -1.05; Zn -1.52 -0.63 -1.29; O -1.33 1.19 -2.13; O 0.00 -1.41 2.49; O -2.34 0.62 1.68; O -0.34 -2.09 -2.09; O -2.55 -1.69 -0.01; O 3.16 -0.27 0.04; O 1.57 0.31 -2.77; O 1.87 -2.65 0.23; Ga 0.22 1.60 -3.01; O -0.04 1.35 3.15; Ga 0.84 -2.88 1.72"}, "cell's_gap_eV": {"r²SCAN": 1.79, "HSE06": 2.99, "DD-PBE0": 4.14, "HISS": 3.94, "HSE06, relaxed": 3.04}, "calculated_static_permittivity_in_the_correction": 11.9, "charges": [{"charge": "+2", "starting_structures": "57", "it_is": "a peroxide ion", "bonds": ["O–O at 1.506 Å"], "its_anions": [{"atom": "O", "its_metals_(and_how_many_O_each_has)": "Ga at 1.89 Å (4 O), Zn at 2.04 Å (4 O), Zn at 2.15 Å (5 O)", "Bader_charge_e": -0.74}, {"atom": "O", "its_metals_(and_how_many_O_each_has)": "Ga at 1.95 Å (5 O), Zn at 2.02 Å (5 O)", "Bader_charge_e": -0.67}], "from_the_chosen_site_Å": 3.22, "film's_change": {"furthest_move": "O by 1.63 Å", "move_over_0.5_Å": "3 O, 2 Zn and 4 Ga", "bonds_broken": "1 In–O, 6 Ga–O and 2 Zn–O", "bonds_made": "6 Ga–O and 2 Zn–O"}, "atoms_within_3.5_Å_xyz": "O 0.43 -0.25 0.57; O -0.43 0.25 -0.57; Zn 1.43 1.01 -0.86; Ga 0.73 -2.12 0.54; Zn -0.45 0.38 2.30; Ga -1.12 -1.08 -1.81; O 0.20 -2.43 -1.15; O 2.33 -0.49 -1.74; O 0.47 2.06 2.10; O -2.26 0.09 1.96; O -0.70 -2.53 1.66; O -2.57 -1.87 -0.73; O 2.82 1.61 0.44; O 1.31 2.78 -1.66; O -2.23 0.15 -2.69", "its_own_atoms'_wavenumbers_cm⁻¹": [846, 579, 447, 356, 322, 245], "formation_energy_eV": {"r²SCAN": 3.35, "HSE06": 3.84, "DD-PBE0": 4.86, "HISS": 4.89, "HSE06, relaxed": 3.89}, "of_which_the_images'_correction_in_r²SCAN_eV": 0.3}, {"charge": "+1", "starting_structures": "12, of which 10 spread the hole over many atoms", "atoms_with_at_least_0.1_of_the_hole's_spin": [{"atom": "O", "its_metals_(and_how_many_O_each_has)": "Ga at 1.89 Å (5 O), Ga at 1.89 Å (4 O), Zn at 1.98 Å (5 O)", "Bader_charge_e": -1.12, "spin": 0.28}, {"atom": "O", "its_metals_(and_how_many_O_each_has)": "Zn at 2.00 Å (5 O), In at 2.12 Å (5 O), In at 2.27 Å (6 O)", "Bader_charge_e": -1.22, "spin": 0.18, "from_the_first_Å": 2.77}, {"atom": "O", "its_metals_(and_how_many_O_each_has)": "Ga at 1.83 Å (4 O), Zn at 2.02 Å (5 O), In at 2.10 Å (6 O)", "Bader_charge_e": -1.22, "spin": 0.14, "from_the_first_Å": 4.0}, {"atom": "Zn", "Bader_charge_e": 1.45, "spin": 0.12, "from_the_first_Å": 1.98}], "from_the_chosen_site_Å": 4.07, "film's_change": {"furthest_move": "Zn by 1.00 Å", "move_over_0.5_Å": "1 Zn and 1 O", "bonds_broken": "1 In–O and 1 Zn–O", "bonds_made": "1 Zn–O"}, "atoms_within_3.5_Å_xyz": "O 0.00 0.00 0.00; Ga -0.96 -1.59 0.33; Ga 0.32 -0.41 -1.82; Zn 1.33 0.47 1.39; O -2.50 -0.41 -0.55; O -0.34 -2.20 -1.40; O 0.29 -0.60 2.65; O 2.55 -0.91 0.60; O 1.52 2.29 0.61; O 1.97 0.20 -2.30; O 0.39 -2.84 1.04; O -0.82 0.38 -3.03; Zn -2.84 1.46 0.11; O -1.59 2.83 0.52; O -2.41 -2.09 1.44", "formation_energy_eV": {"r²SCAN": 1.97, "HSE06": 2.69, "DD-PBE0": 3.29, "HISS": 3.38, "HSE06, relaxed": 2.49}, "of_which_the_images'_correction_in_r²SCAN_eV": 0.12, "the_hole_as_it_relaxed_in_HSE06_directly,_with_that_method's_lengths_and_spins": {"atoms_with_at_least_0.1_of_the_hole's_spin": [{"atom": "O", "its_metals_(and_how_many_O_each_has)": "Zn at 2.13 Å (5 O), In at 2.15 Å (5 O), Ga at 2.32 Å (5 O), In at 2.60 Å (6 O)", "spin": 0.61}, {"atom": "O", "its_metals_(and_how_many_O_each_has)": "Ga at 1.87 Å (4 O), Ga at 1.88 Å (5 O), Zn at 2.05 Å (5 O)", "spin": 0.31, "from_the_first_Å": 2.38}], "from_the_chosen_site_Å": 3.06, "from_the_other_charges'_forms_Å": {"+2": 2.9}, "film's_change": {"furthest_move": "Zn by 1.05 Å", "move_over_0.5_Å": "1 Zn and 1 O", "bonds_broken": "1 In–O and 1 Zn–O", "bonds_made": "1 Zn–O"}, "formation_energy_eV": {"HSE06, relaxed": 2.49}}}], "between_the_charges'_forms_in_r²SCAN_Å": {"+2 and +1": 2.2}, "levels_from_the_conduction_edge_eV": {"(+2/0)": {"r²SCAN": -1.67, "HSE06": -1.92, "DD-PBE0": -2.43, "HISS": -2.45, "HSE06, relaxed": -1.94}, "(+2/+1)": {"r²SCAN": -1.37, "HSE06": -1.15, "DD-PBE0": -1.58, "HISS": -1.51, "HSE06, relaxed": -1.39}, "(+1/0)": {"r²SCAN": -1.97, "HSE06": -2.69, "DD-PBE0": -3.29, "HISS": -3.38, "HSE06, relaxed": -2.49}}, "those_levels_over_the_valence_edge_eV": {"(+2/0)": {"r²SCAN": 0.11, "HSE06": 1.07, "DD-PBE0": 1.71, "HISS": 1.49, "HSE06, relaxed": 1.1}, "(+2/+1)": {"r²SCAN": 0.41, "HSE06": 1.84, "DD-PBE0": 2.57, "HISS": 2.42, "HSE06, relaxed": 1.65}, "(+1/0)": {"r²SCAN": -0.19, "HSE06": 0.3, "DD-PBE0": 0.86, "HISS": 0.56, "HSE06, relaxed": 0.55}}, "correlation_energy_U,_the_second_electron's_level_less_the_first's_eV": {"r²SCAN": -0.6, "HSE06": -1.54, "DD-PBE0": -1.71, "HISS": -1.87, "HSE06, relaxed": -1.1}, "notes": ["At charge +2, the film doesn't go back once the defect is undone, but in r²SCAN stays 0.16 eV over where it began.", "At charge +1, the film doesn't go back once the defect is undone, but in r²SCAN stays 0.14 eV over where it began.", "In r²SCAN the level (+1/0) is under the valence edge, so that charge's holes would rather be in the band."], "note_on_the_runs": "A run of rough relaxations has up to four, with the time of all and the steps of the longest.", "run_times": ["rough r²SCAN relaxations of a search, in our DFT code, 37 runs (174 atoms): 65 to 4,386 s each on 4 vCPUs (AMD EPYC, Intel Xeon).", "relaxations with a learned potential, and not DFT (174 atoms): 5 s on one shared H100.", "r²SCAN relaxation and single point, in our DFT code, 6 runs (174 atoms): 188 to 696 s each on 8 vCPUs (AMD EPYC, Intel Xeon).", "single points in HSE06, DD-PBE0, HISS, with the search for lower states, in our DFT code, 3 runs (174 atoms): 38 to 130 s each on one H100.", "HSE06 relaxation and single point, in our DFT code, 4 runs (174 atoms): 22 to 67 s each on one H100.", "r²SCAN force constants by finite differences, in our DFT code, 2 runs (174 atoms): 307 to 930 s each on 8 vCPUs (AMD EPYC, Intel Xeon).", "r²SCAN relaxation and single point, in our DFT code (174 atoms): 13 s on one H200.", "rough r²SCAN relaxations of a search, in our DFT code (174 atoms): 8 s on one H200.", "single points in HSE06, DD-PBE0, HISS, with the search for lower states, in our DFT code (174 atoms): 37 s on one H200.", "HSE06 relaxation and single point, in our DFT code (174 atoms): 23 s on one H200.", "single points in r²SCAN, HSE06, DD-PBE0, HISS, with the search for lower states, in our DFT code (174 atoms): 114 s on one H200.", "single points in HSE06, with the search for lower states, in our DFT code (174 atoms): 35 s on one H200."]}